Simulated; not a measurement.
{"formula": "Cu2SiSe3", "space_group": "Cc", "property": "point defect", "of": {"defect": "N on Se's site", "site": ["Se", "4a", 0.3876, 0.0786, 0.143]}, "method": {"name": "HSE06 supercell at one k-point, with the atoms held where r²SCAN left them after a search in PBEsol, and corrected for its size", "program": "VASP 6.6.1, with our DFT code for the band gap and the permittivities, and pydefect 0.10.1 for the correction", "known_error": "Only two deep acceptors' levels were checked, which were 0.06 and 0.13 eV deeper than measured."}, "notes": ["Only the nearest neighbours are listed, so longer bonds may be left out.", "A shallow level's depth isn't the hybrid's own, since the model takes its mass and permittivity from the study in r²SCAN.", "The remaining notes are on the crystal's structure and ground state.", "r²SCAN puts Cu's and Ag's filled d levels too high, so such a compound's gap is typically 0.6 to 1.1 eV too narrow, and can close."], "caution": "Some of these results are doubtful; see the notes after them.", "structure": {"cell": {"a": 6.676, "b": 11.727, "c": 6.681, "beta": 108.48}, "sites": [["Cu", "4a", 0, 0.0867, 0], ["Cu", "4a", 0.0088, 0.2548, 0.5013], ["Si", "4a", 0.0262, 0.4151, 0.0227], ["Se", "4a", 0.3828, 0.4152, 0.1217], ["Se", "4a", 0.3876, 0.0786, 0.143], ["Se", "4a", 0.3875, 0.2418, 0.6251]], "relaxed_in": "r²SCAN", "starting_structure": "a calculated one from the Materials Project"}, "values": {"host_band_gap_eV": 1.4, "stable_charges": [0, -1], "transition_levels": [{"charges": "0/-1", "above_valence_band_eV": 0.05, "below_conduction_band_eV": 1.35, "kind": "shallow acceptor"}]}, "ground_state": {"method": "r²SCAN", "program": "our DFT code", "energy_above_hull_meV_per_atom": 19, "magnetic_order": "none"}, "notes_on_the_results": {"notes": ["Charges from +1 to −1 were calculated, in a supercell of 48 atoms whose images lie 10.2 Å apart. There, at one mean-value k-point, away from Γ, VASP relaxed eight defect structures with PBEsol, and then, with r²SCAN, the best at each charge that the defect held. A relaxation stops, often at its first step in the second functional, once it is predicted to gain under 4 meV more in the first or 8 meV in the second, and that gain is counted. One that runs out of steps may have up to 50 meV left. The size correction (after Kumagai and Oba) uses a static permittivity of 11.2 to 13.8 by axis. Of three sites it is on the one that is lowest at a charge of −1, by 0.39 and 0.47 eV in PBEsol. Its other charges were started only there, and on another site its levels may differ.", "VASP then ran HSE06 on two of the defect's structures and on the perfect cell, with the atoms held. Those are the states that were stable in r²SCAN or might become so, and the hybrid hasn't tested any other charge. The valence-band top is the perfect cell's highest level, moved by r²SCAN's step from its k-point to the true top, and the gap of 1.4 eV is HSE06's by our DFT code.", "As the Fermi level rises through the gap, the defect's charge goes from 0 to −1. (0/−1) is shallow: no deeper state of its hole was found, and a hydrogen-like model with a calculated band mass of 0.51 free-electron masses binds it by roughly 0.047 eV. No positive state was found to be stable in the gap.", "Counting from the valence-band top, the study from r²SCAN's energies, in the same gap, has (0/−1) shallow, about 0.047 eV from the valence-band top by a hydrogen-like model.", "At a charge of −1, it has 2 Si at 1.78 Å and 2 Cu at 2.08 Å, where Se had 2 Si at 2.38 to 2.41 Å and 2 Cu at 2.42 to 2.46 Å, and lies 0.4 Å off the site.", "In HSE06 some of the charge is in a band at a charge of 0, so that state is left out.", "These further numbers aren't settled. A state at a charge of 0 isn't counted, since some of the charge is in a band. If it is counted, then by HSE06's own states, at 0 and −1, (0/−1) lies 0.06 eV above the valence-band top. The energy of so spread a hole depends on the cell. At its one k-point, the perfect crystal's highest filled level lies 0.08 eV below the valence-band top, and the hole gains up to 0.13 eV by exchange with itself."]}, "run_times": {"this_property": ["Our DFT code, r²SCAN single point (12 atoms, 36 k-points): 16 s on 4 vCPUs (AMD EPYC).", "Our DFT code, HSE06 single point with band energies (12 atoms, 4×4×4 k-mesh, bands at 1 k-point): 2.0 min on 16 vCPUs (AMD EPYC).", "Our DFT code, r²SCAN single point with band energies (12 atoms, 80 k-points, bands at 4 k-points): 26 s on 4 vCPUs (AMD EPYC).", "Our DFT code, r²SCAN DFPT Γ-point phonons, permittivity and Born charges with their ground state (12 atoms, 180 k-points, 180-point k-mesh for the density and further k-points of its own for the field's response): 3.1 min on 16 vCPUs (AMD EPYC).", "pydefect, finite-size charge corrections, 8 runs: 2 to 3 s each on 4 vCPUs (AMD EPYC), summing to 18 s.", "Its runs, timed or not, include those on the perfect crystal, and the semilocal search for the defect's structures."]}}